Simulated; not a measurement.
{"formula": "NbRh3Al2", "space_group": "P4/mmm", "property": "magnetic ground state among collinear orders", "method": {"name": "r²SCAN", "program": "dft", "known_error": "On metals with no moment on V to Ni or in an f shell in our tests, it told rightly whether a magnet has a net moment or is an antiferromagnet in 4 of 7, gave moments to 7 of 18 that have no magnetic order, and made weak magnets' moments several times too large. Its competing phases and elements may have used one too. Put on one zero, their energies agreed within 0.13 meV per atom in nine of ten, but about one magnetic run in fifty ended in another state."}, "values": {"magnetic_order": "none", "kind_of_order_is_decided_in_this_method": true, "net_moment_μB_per_formula_unit": 0.0}, "structure": {"cell": {"a": 2.902, "c": 9.98}, "sites": [["Nb", "1a", 0, 0, 0], ["Rh", "1d", 0.5, 0.5, 0.5], ["Rh", "2h", 0.5, 0.5, 0.1929], ["Al", "2g", 0, 0, 0.344]], "relaxed_in": "r²SCAN", "starting_structure": "a calculated one from the Open Quantum Materials Database"}, "ground_state": {"method": "r²SCAN", "program": "dft", "energy_above_hull_meV_per_atom": 0}, "notes_on_the_results": {"notes": ["No lower state came from starting with parallel or opposed spins. The first, coarse run had moments, which died in the relaxation."]}}